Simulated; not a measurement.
{"formula": "SrZnMn(PO4)2", "space_group": "P-1", "property": "lattice thermal conductivity", "of": {"temperature_K": 300}, "method": {"name": "the phonons' Boltzmann equation with three-phonon, four-phonon and isotope scattering but none by spins, and wave-like tunnelling between branches, on forces from r²SCAN+U", "program": "The DFT code, phono3py 4.13 and FourPhonon 1.3, with our own scripts for the force constants", "known_error": "In our test of r²SCAN near 300 K on 44 crystals that are bonded in three dimensions, it lay typically 13% above single crystals' measured values and 50% above polycrystals', and one in ten was off by a factor of 2. None of those was a metal or a magnet, or held hydrogen."}, "notes": ["The crystal is taken as perfectly ordered, and any mixing of its elements on one kind of site, as in a solid solution, would usually lower the conductivity, and greatly if their masses differ widely.", "The conductivity is a mean over directions, for the perfect lattice as it is at 0 K, whether or not that survives to this temperature.", "The force constants were fitted to the forces in 70 randomly displaced supercells, with Born charges found by perturbation theory with PBEsol+U, on the crystal as relaxed in that, with a U of 3.9 eV on Mn.", "The forces are those of the antiferromagnetic state that was calculated, at 0 K. Heat that the spins carry is left out, and so is their scattering of phonons. That scattering would lower the lattice's part, above all where the spins are disordered. In our test at 300 K, MnF₂, MnO and MnTe, and NiO and Fe₂O₃ with a U, came out at 0.7 to 1.4 times their measured conductivities, but Cr₂O₃ at 3.4 times.", "The strongest bonds set the cubic forces' share, which says little of a loosely held atom.", "The carriers' medians are weighted by the heat that each mode carries, and that of the free path needn't be the product of the other two. These medians follow whichever modes still carry the heat, so more scattering can raise them.", "Branches are counted from the lowest at each wavevector.", "The phonons' mesh has 245 wavevectors, and a listed mode's share of the heat is that of all its equivalent wavevectors together. The modes nearest Γ also stand for the longer waves that the mesh misses, so their shares, and those of the lowest frequencies, depend on the mesh.", "Tunnelling between branches is in the conductivity, and is left out of the shares of the heat and of the medians.", "The heat capacity and the diffusivity too are the vibrations' alone.", "Wavevectors q are in the reciprocal axes of the conventional cell.", "The remaining notes are on the crystal's structure and ground state.", "In our tests on oxides of divalent Mn or Ni, the gap in r²SCAN with a U was mostly too narrow, by up to 1.8 eV.", "r²SCAN+U can choose the wrong magnetic order, or give one to a crystal that really has none."], "structure": {"cell": {"a": 5.463, "b": 6.906, "c": 9.427, "alpha": 110.5, "beta": 102.04, "gamma": 97.72}, "sites": [["Sr", "2i", 0.2395, 0.2988, 0.047], ["Zn", "2i", 0.0059, 0.1202, 0.3583], ["Mn", "2i", 0.3731, 0.6665, 0.4415], ["P", "2i", 0.164, 0.4831, 0.7021], ["P", "2i", 0.3909, 0.9176, 0.2236], ["O", "2i", 0.016, 0.2527, 0.5841], ["O", "2i", 0.0422, 0.3811, 0.3063], ["O", "2i", 0.2044, 0.9493, 0.0936], ["O", "2i", 0.2627, 0.5025, 0.8695], ["O", "2i", 0.3234, 0.6935, 0.22], ["O", "2i", 0.3289, 0.0311, 0.7839], ["O", "2i", 0.3582, 0.0732, 0.3836], ["O", "2i", 0.3867, 0.5554, 0.6405]], "relaxed_in": "r²SCAN+U (U = 1.7 eV on Mn)", "starting_structure": "a calculated one from the Materials Project"}, "values": {"conductivity_W_per_m_K": 2.2, "conductivity_by_axis_W_per_m_K": {"a": 2.4, "b": 2.1, "c": 2.2}, "principal_conductivities_W_per_m_K": [2.0, 2.2, 2.4], "isotopically_pure_conductivity_W_per_m_K": 2.2, "conductivity_in_100_nm_grains_W_per_m_K": 1.8, "conductivity_by_axis_within_one_100_nm_grain_W_per_m_K": {"a": 1.9, "b": 1.7, "c": 1.7}, "frequency_below_which_heat_is_carried_in_100_nm_grains_cm-1": {"50%": 58, "90%": 155}, "percent_of_heat_by_the_lowest_three_branches_in_100_nm_grains": 67, "lattice_thermal_diffusivity_mm2_per_s": 0.94, "isochoric_heat_capacity_MJ_per_m3_K": 2.35, "heat_carriers": {"median_free_path_nm": 24, "median_speed_km_per_s": 2.8, "median_lifetime_ps": 7.4, "percent_of_heat_capacity_that_carries_half_the_heat": 0.47}, "frequency_below_which_heat_is_carried_cm-1": {"50%": 51, "90%": 136}, "percent_of_heat_by_frequency_cm-1": {"0 to 25": 5, "25 to 50": 43, "50 to 75": 26, "75 to 100": 9, "100 to 125": 6, "125 to 150": 4, "150 to 175": 2, "175 to 200": 1, "200 to 225": 1, "over 225": 5}, "percent_of_heat_by_branch": {"1": 23, "2": 31, "3": 20, "4": 4, "5": 2, "6": 2, "7 to 78": 18}, "modes_that_carry_the_most_heat": [{"branch": 2, "at": "q = (0, 1/7, −1/5)", "equivalent_wavevectors": 2, "frequency_cm-1": 26, "speed_km_per_s": 3.0, "lifetime_ps": 49, "percent_of_heat": 4.3}, {"branch": 3, "at": "q = (1/7, 0, 0)", "equivalent_wavevectors": 2, "frequency_cm-1": 58, "speed_km_per_s": 5.7, "lifetime_ps": 8.6, "percent_of_heat": 3.4}, {"branch": 3, "at": "q = (0, 0, 1/5)", "equivalent_wavevectors": 2, "frequency_cm-1": 45, "speed_km_per_s": 5.5, "lifetime_ps": 11, "percent_of_heat": 3.2}, {"branch": 2, "at": "q = (1/7, 0, 0)", "equivalent_wavevectors": 2, "frequency_cm-1": 29, "speed_km_per_s": 3.2, "lifetime_ps": 25, "percent_of_heat": 3.1}, {"branch": 3, "at": "q = (0, 1/7, 0)", "equivalent_wavevectors": 2, "frequency_cm-1": 39, "speed_km_per_s": 5.3, "lifetime_ps": 11, "percent_of_heat": 2.9}, {"branch": 2, "at": "q = (0, 1/7, 0)", "equivalent_wavevectors": 2, "frequency_cm-1": 26, "speed_km_per_s": 3.4, "lifetime_ps": 24, "percent_of_heat": 2.5}, {"branch": 1, "at": "q = (0, 1/7, 0)", "equivalent_wavevectors": 2, "frequency_cm-1": 23, "speed_km_per_s": 3.5, "lifetime_ps": 18, "percent_of_heat": 2.2}, {"branch": 3, "at": "q = (1/7, 0, −1/5)", "equivalent_wavevectors": 2, "frequency_cm-1": 56, "speed_km_per_s": 5.0, "lifetime_ps": 7.7, "percent_of_heat": 2.2}], "heat_capacity_weighted_anharmonic_linewidth_percent_of_frequency": 3.0, "cubic_forces_at_classical_thermal_displacements_percent_of_harmonic": 14, "four_phonon_percent_of_heat_carrying_phonons_scattering": 8, "tunnelling_percent_of_conductivity": 17}, "ground_state": {"method": "r²SCAN+U", "program": "dft", "energy_above_hull_meV_per_atom": 14, "magnetic_order": "antiferromagnetic"}, "notes_on_the_results": {"notes": ["The direction of the lowest principal value lies 29° from the normal to a and c.", "The conductivity would be 8% higher without four-phonon scattering, and unchanged in the relaxation-time approximation.", "Our own correction for the longest sound waves, which phono3py's mesh samples poorly, gives 16% of the conductivity.", "The grains' walls are taken to scatter every phonon. The conductivity in grains includes 0.38 W/(m K) of tunnelling, which was calculated again with the walls' scattering added to the modes' widths. The values by axis within one grain include tunnelling.", "Tunnelling isn't calculated again for the mean values without four-phonon scattering and with one isotope of each element, but is held at 0.38 W/(m K).", "By the fitted force constants, the lowest optical mode at Γ is 72 cm⁻¹, with 60% of its kinetic energy on Sr and 23% on O; and the lowest mode of the waves that double the cell, at q = (0, 0, 1/2), is 53 cm⁻¹, moving the atoms mostly along a, with 39% of its kinetic energy on O, 22% on Zn, 22% on Mn and 15% on P. A mode can be low because its atoms are heavy, so these shares needn't show which atom is held most loosely.", "A separate calculation of its harmonic spectrum, by frozen waves, found no imaginary mode at its own wavevectors."]}, "run_times": {"this_property": ["Drawing of randomly displaced supercells: 10 s on 4 vCPUs (Intel Xeon).", "r²SCAN+U single point, 23 runs (spin-polarised): from 37 s (260 atoms, 1 k-point) to 3.8 min (260 atoms, 4 k-points) on 16 vCPUs, summing to 40 min.", "r²SCAN+U single point, 36 runs (spin-polarised): from 60 s (156 atoms, 2 k-points) to 15 min (208 atoms, 2 k-points) on 4 vCPUs, summing to 1.9 h.", "r²SCAN+U single point, 15 runs (260 atoms, spin-polarised): from 4 s (1 k-point) to 7 s (4 k-points) on one H100 GPU, summing to 72 s.", "PBEsol+U single point, 2 runs (52 atoms, spin-polarised): 36 s (16 k-points) and 2.3 min (72 k-points) on 4 vCPUs.", "PBEsol+U relaxation (52 atoms, 16 k-points, spin-polarised, 6 steps): 78 s on 4 vCPUs (Intel Xeon Platinum 8375C).", "PBEsol+U single point with band energies (52 atoms, 72 k-points, bands at 77 k-points, spin-polarised): 6 s on one H100 GPU.", "PBEsol+U single point with band energies (52 atoms, 72 k-points, bands at 29 k-points, spin-polarised): 63 s on 16 vCPUs (AMD EPYC).", "PBEsol+U DFPT permittivity and Born charges with their ground state (52 atoms, 16 k-points, 16-point k-mesh for the field's response in a reduced basis, spin-polarised): 9.7 min on 16 vCPUs (AMD EPYC).", "phono3py and FourPhonon, phonon Boltzmann transport with three-phonon scattering and randomly sampled four-phonon processes, after a fit of force constants to given forces (26 atoms, 245 three-phonon q-points): 25 min on 16 vCPUs (AMD EPYC).", "Together these used 28 vCPU-hours and 78 s of an H100."]}}